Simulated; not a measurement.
{"formula": "KAc2CuO5", "space_group": "P4/mbm", "property": "electric field gradients and quadrupole couplings", "method": {"name": "r²SCAN", "program": "dft", "known_error": "In our tests on 74 crystals, 83 quadrupole couplings of various elements lay typically 10% from the measured ones, and within 25% four times in five, though small ones can be far off."}, "notes": ["The gradients are for atoms at rest. Vzz is the tensor's principal value of largest size. A coupling is the size of eQVzz/h, for the isotope's tabulated quadrupole moment Q (Stone, IAEA, INDC(NDS)-0833, 2021). A site's number counts its element's sites in the structure's order.", "We haven't compared a gradient at Ac with measurement, so the known error doesn't cover it.", "The values leave out spin–orbit coupling.", "The remaining notes are on the crystal's structure and ground state.", "In our tests on oxides and fluorides of Cu or Ag that is beyond divalent, the gap in r²SCAN was typically 45 to 65% narrower than HSE06's, which may itself be too wide."], "structure": {"cell": {"a": 7.135, "c": 5.725}, "sites": [["K", "2a", 0, 0, 0], ["Cu", "2d", 0, 0.5, 0], ["Ac", "4h", 0.182, 0.682, 0.5], ["O", "2b", 0, 0, 0.5], ["O", "8k", 0.3748, 0.8748, 0.2318]], "relaxed_in": "r²SCAN", "starting_structure": "a calculated one from the Alexandria database"}, "values": {"sites": {"K": {"Vzz_1e21_V_per_m2": -2.37, "asymmetry": 0.0, "isotope": "39K", "quadrupole_coupling_size_MHz": 3.45, "highest_NQR_line_MHz": 1.73}, "Cu": {"Vzz_1e21_V_per_m2": -8.51, "asymmetry": 0.18, "Vzz_axis": "at right angles to c", "isotope": "63Cu", "quadrupole_coupling_size_MHz": 45.3, "highest_NQR_line_MHz": 22.8}, "Ac": {"Vzz_1e21_V_per_m2": 27.3, "asymmetry": 0.33}, "O1": {"Vzz_1e21_V_per_m2": 0.4, "asymmetry": 0.0, "isotope": "17O", "quadrupole_coupling_size_MHz": 0.249, "highest_NQR_line_MHz": 0.075}, "O2": {"Vzz_1e21_V_per_m2": 10.6, "asymmetry": 0.3, "isotope": "17O", "quadrupole_coupling_size_MHz": 6.59, "highest_NQR_line_MHz": 1.94}}}, "ground_state": {"method": "r²SCAN", "program": "dft", "energy_above_hull_meV_per_atom": 7, "magnetic_order": "none"}, "notes_on_the_results": {"notes": ["By Löwdin's projections, Cu's d orbitals hold 9.16 electrons, and dxy + dx²−y² − (dxz + dyz)/2 − dz² is −0.65, with z along the axis of Vzz. These counts move charge from anions to cations, so they compare only between sites with like neighbours, and to about 0.03 electron. A positive imbalance makes Vzz more positive, but uneven p orbitals, which aren't counted, often outweigh it."]}, "run_times": {"this_property": ["r²SCAN single point with electric field gradients (18 atoms, 128 k-points): 66 s on 4 vCPUs (Intel Xeon).", "r²SCAN single point (18 atoms, 128 k-points): 65 s on 4 vCPUs (Intel Xeon).", "Together these used 8.7 vCPU-minutes."]}}